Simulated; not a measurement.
{"formula": "Mg2CoGe2", "space_group": "C2/m", "property": "Bader charges", "method": {"name": "r²SCAN, with Bader's analysis of the density", "program": "our DFT code", "known_error": "In our tests on over 100 crystals, our DFT code's and VASP's mean charges of an element differed by 0.01 e in the median, and by about 0.3 e at most, in perchlorates, where our DFT code's match a calculation with all the electrons."}, "notes": ["Sites are numbered by element in the order of the structure's list, and are given only where an element's atoms differ by 0.05 e or more.", "A Bader charge is not an oxidation state: in a salt it's usually smaller, and in an alloy it also counts how the atoms share the space.", "Our own script averages the atoms' charges, and gives any maximum of the density on a bond between two like atoms of a non-metal or metalloid to those atoms.", "Electrons between the atoms, as in an electride, count as an atom's unless the density has a maximum there.", "The remaining notes are on the crystal's structure and ground state.", "r²SCAN puts the magnetic metals Cr, Fe and Co too low in energy beside many of their compounds, so one that has been made can seem unstable, most of all where that element is among its competing phases."], "caution": "The crystal's structure or ground state is in some doubt; see the notes after the results.", "values": {"mean_charges_e": {"Mg": 1.6, "Co": -0.65, "Ge": -1.27}, "charges_of_unlike_sites_e": {"Ge1": -0.85, "Ge2": -1.7}, "mean_basin_volumes_Å3": {"Mg": 6.4, "Co": 17.0, "Ge": 26.9}}, "structure": {"cell": {"a": 9.815, "b": 4.061, "c": 9.539, "beta": 118.43}, "sites": [["Mg", "4i", -0.0012, 0, 0.1699], ["Mg", "4i", 0.1885, 0, 0.6044], ["Co", "4i", 0.2757, 0, 0.1314], ["Ge", "4i", 0.3506, 0, 0.932], ["Ge", "4i", 0.4871, 0, 0.6267]], "relaxed_in": "r²SCAN", "starting_structure": "a calculated one from the Alexandria database"}, "ground_state": {"method": "r²SCAN", "program": "our DFT code", "energy_above_hull_meV_per_atom": 68, "magnetic_order": "antiferromagnetic"}, "notes_on_the_results": {"notes": ["The remaining notes are on the crystal's structure and ground state.", "DFT often gives a metal weak moments that the real one lacks, so this one's may not be real."]}, "run_times": {"this_property": ["Our DFT code, r²SCAN single point with Bader charges, 2 runs (20 atoms, 288 k-points, spin-polarised): 1.9 to 4.9 min each on 16 vCPUs (AMD EPYC)."]}}